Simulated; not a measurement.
{"formula": "Ba2SnN2", "space_group": "Cmce", "property": "electric field gradients and quadrupole couplings", "method": {"name": "r²SCAN", "program": "dft", "known_error": "In our tests on 74 crystals, 83 quadrupole couplings of various elements lay typically 10% from the measured ones, and within 25% four times in five, though small ones can be far off."}, "notes": ["The gradients are for atoms at rest. Vzz is the tensor's principal value of largest size. A coupling is the size of eQVzz/h, for the isotope's tabulated quadrupole moment Q (Stone, IAEA, INDC(NDS)-0833, 2021). A site's number counts its element's sites in the structure's order.", "Spin–orbit coupling is left out, which can move the gradients at and beside Sn. In our tests it moved some heavy elements' by next to nothing, and Bi's in Bi₂Se₃ by over half."], "caution": "Some of these results are doubtful; see the notes after them.", "values": {"sites": {"Ba1": {"Vzz_1e21_V_per_m2": 9.79, "asymmetry": 0.36, "isotope": "137Ba", "quadrupole_coupling_size_MHz": 55.9, "highest_NQR_line_MHz": 28.5}, "Ba2": {"Vzz_1e21_V_per_m2": 10.3, "asymmetry": 0.37, "isotope": "137Ba", "quadrupole_coupling_size_MHz": 58.6, "highest_NQR_line_MHz": 30.0}, "Sn": {"Vzz_1e21_V_per_m2": 24.6, "asymmetry": 0.23}, "N1": {"Vzz_1e21_V_per_m2": 4.5, "asymmetry": 0.93, "Vzz_axis": "towards a neighbouring Sn", "isotope": "14N", "quadrupole_coupling_size_MHz": 2.22, "highest_NQR_line_MHz": 2.18}, "N2": {"Vzz_1e21_V_per_m2": 5.11, "asymmetry": 0.58, "Vzz_axis": "towards a neighbouring Sn", "isotope": "14N", "quadrupole_coupling_size_MHz": 2.53, "highest_NQR_line_MHz": 2.26}}}, "structure": {"cell": {"a": 5.766, "b": 12.38, "c": 13.362}, "sites": [["Ba", "8f", 0, 0.042, 0.1433], ["Ba", "8f", 0, 0.1452, 0.5492], ["Sn", "8f", 0, 0.245, 0.3155], ["N", "8f", 0, 0.0813, 0.3558], ["N", "8f", 0, 0.1603, 0.9435]], "relaxed_in": "r²SCAN", "starting_structure": "a calculated one from the Alexandria database"}, "ground_state": {"method": "r²SCAN", "program": "dft", "energy_above_hull_meV_per_atom": 137, "magnetic_order": "none"}, "notes_on_the_results": {"notes": ["By Löwdin's projections, N1's p orbital along the axis of Vzz holds 1.26 electrons, and the two across it 1.46 each on average; N2's p orbital along the axis of Vzz holds 1.25 electrons, and the two across it 1.47 each on average. These counts move charge from anions to cations, so they compare only between sites with like neighbours, and to about 0.03 electron. In our tests such counts followed large changes of a gradient, but not always those of about 10%.", "At Ba1, Ba2 and Sn, a coarser mesh of k-points may change the gradient by up to a quarter, or by 0.04 × 10²¹ V/m² where it is small.", "Where the asymmetry is near 1, Vzz's sign and axis say little.", "The remaining notes are on the crystal's structure and ground state.", "The ground state's bands, in r²SCAN, touch or overlap only slightly, and that functional can close a real gap."]}, "run_times": {"this_property": ["r²SCAN single point with electric field gradients, 2 runs (20 atoms): 25 s (192 k-points) and 44 s (432 k-points) on 16 vCPUs (Intel Xeon).", "r²SCAN single point (20 atoms, 192 k-points): 36 s on 16 vCPUs (Intel Xeon).", "Together these used 28 vCPU-minutes."]}}